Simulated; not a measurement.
{"step": "SiH2Cl2* → SiHCl2* + H*", "face": "ScSi(010)", "about": "Part of a network of reactions for the thermal atomic layer deposition of ScSi on itself. The slab was cut from the crystal at rev-vdW-DF2's lattice (a = 3.975, b = 9.870, c = 3.658 Å), and is 7.6 Å thick, with its lowest 50% of atoms held and Sc and Si outermost. In rev-vdW-DF2 it had the lowest surface energy of 26 endings of 9 low-index faces that aren't polar, each in its smallest cell, at chemical potentials midway between those of the film's equilibria with its two neighbouring solids. In rev-vdW-DF2's tests of this slab with Cl, CO and an adatom, a finer k-mesh than the energies' moved an energy of adsorption by up to 0.01 eV (0.6%), a wider cell (where the site was the same) by 0.007 eV (0.3%), and more held layers by 0.02 eV (1.1%), where the percentages are of those energies' mean size. Its low work function can bring the program's warning of density in the vacuum, but 7.5 Å more vacuum moved the energies of HN(CH₃)₂, CH₃ and Br by at most 0.001 eV (0.1% of their binding).", "method": "Plane-wave PAW DFT in our DFT code. rev-vdW-DF2 made the structures and vibrations, from starts that learned potentials proposed, and r²SCAN+rVV10, optB88-vdW and RPBE are single points on those structures. optB88-vdW is close kin to rev-vdW-DF2, so their agreement shows little, and RPBE has no dispersion, so it binds large fragments too weakly. A star marks what is adsorbed. Each fragment is alone in its cell on a clean face, where a film that grows is crowded and rough. Energies are electronic, with no zero-point energy unless they say so. The slab is Sc32Si32, with its lowest 32 atoms held, in a cell of 1.16 nm² by 27.5 Å, with a dipole correction. Its k-mesh is 2×2 shifted for structures and 3×3 for energies, which are extrapolated from a Gaussian smearing of 0.2 eV. Each energy had a search for lower electronic states. rev-vdW-DF2's also tested for a magnet, and the other methods have spin only where it found one. Wavenumbers are with the slab held still, so by the reduced mass the stretch of a bond to one of its atoms is too low, by up to about half where that atom is much the lighter. Reactants and products are each at their lowest found, and apart, from runs that aren't among those timed here. For a metal complex that any cycle doses, a whole silane, H2, O2, O3 and N2O, that is only among the forms in which it lands from the gas. Free molecules and solids were relaxed in rev-vdW-DF2 too, in cells and meshes of their own, and each method has one cutoff for them and the slab. Atoms count as bonded within 1.22 times the sum of their covalent radii plus 0.1 Å, and hollows of different stacking aren't told apart.", "search": "The learned potential PET-MAD began 36 scans and 80 guesses with the bonds half made, and refined the lowest. Another learned potential climbed from 32 copies of the lowest tops. DFT tried 2 of the lowest paths, and a lower one may exist. Moves between sites and conformers are taken to be faster than the step. One calculator jumped between all these structures, which is the likely cause of any warning on its trajectory's energy.", "known_errors": ["Against 15 barriers of small molecules on Ru, Rh, Ir and NiAl, derived from measurements (three are those of functionals that match molecular beams, one of them RPBE), the mean absolute error was 0.41 eV (46% of the mean size) in rev-vdW-DF2, 0.50 (55%) in r²SCAN+rVV10, 0.35 (39%) in optB88-vdW and 0.16 (18%) in RPBE. On average rev-vdW-DF2 put the 7 from the gas 0.56 eV (77%) too low, the 5 splittings on the surface 0.29 eV (31%) too low and the 3 recombinations 0.28 eV (22%) too high. In rev-vdW-DF2, 29 differences between them of over 0.2 eV (0.87 on average) were 58% off, and 86% had the right sign. So rev-vdW-DF2 missed our pass mark (0.2 eV and 25%, with differences under 50% off and 85% right in sign). RPBE met it. Trends between faces are barely tested. No measured case had a halogen, a precursor or a large ligand, or was on Mo or a silicide.", "A random 162 steps were searched again on PET-MAD alone, about three times as hard and from another seed. In rev-vdW-DF2 its top was over 0.1 eV lower (about 14% of a typical barrier) in 24, and that much higher in 11. Only 10 of the lower ones were converged saddles that lead to the products, and those were at most 0.5 eV lower.", "As a test of the program alone, VASP made r²SCAN+rVV10 single points on the same structures for 1099 steps of smaller fragments without spin. Its barriers differed from our DFT code's by a mean 0.004 eV (0.6% of their mean size), and by at most 0.03."], "outcome": "The top is a saddle that was converged on DFT's forces, with a negative curvature along its mode. DFT relaxations from its two sides gave the structures before and after it. Those could stop at 0.05 eV/Å, so either may be a shelf and no true minimum. It's the highest point of a path of several stages, not all of which DFT followed. The reactants are still whole on both sides of this saddle, so it only changes how they're bound. A further search went on from there towards the products, and its top lies 1.71 eV lower in rev-vdW-DF2, though that is no converged saddle.", "top_above_the_reactants_eV": {"r²SCAN+rVV10": 1.72, "optB88-vdW": 1.68}, "top_above_the_free_molecule_eV": {"r²SCAN+rVV10": -0.66, "optB88-vdW": -0.78, "RPBE": 0.06, "signs": "differ, but only by RPBE's"}, "rates": {"about": "By transition-state theory, at kT/h over the highest in free energy of the top and the two sides, with no tunnelling, diffusion or count of equivalent paths. Where two fragments meet, a constant is per site, and is to be multiplied by both coverages. The adsorbate's atoms vibrate harmonically on a rigid slab, with imaginary modes and those under 50 cm⁻¹ raised to that, which understates the entropy of what is loosely bound.", "°C": [200, 300, 400], "forward": {"rev-vdW-DF2_zero_point_change_to_the_top_eV": -0.01, "rev-vdW-DF2_prefactor_over_the_top_at_300_°C_per_s": "6.8e+12", "log10_rate_constant_per_s": {"rev-vdW-DF2": [-4.4, -1.4, 0.7], "r²SCAN+rVV10": [-5.4, -2.2, 0.1], "optB88-vdW": [-4.9, -1.8, 0.4], "RPBE": [-4.4, -1.4, 0.7], "range": [1.0, 0.8, 0.6], "range_without_RPBE": [1.0, 0.8, 0.6]}}, "from_the_gas": {"about": "Of an ideal gas that is trapped at every collision, and then either leaves or takes this step, on 15 sites a nm².", "collisions_per_site_and_s_at_10_Pa": [8000.0, 7300.0, 6700.0], "log10_chance_per_collision": {"rev-vdW-DF2": [0.0, 0.0, 0.0], "r²SCAN+rVV10": [0.0, 0.0, 0.0], "optB88-vdW": [0.0, 0.0, 0.0], "RPBE": [-4.1, -3.9, -3.6], "range": [4.1, 3.9, 3.6], "range_without_RPBE": [0.0, 0.0, 0.0]}}}, "in_rev-vdW-DF2": {"apart": {"SiH2Cl2*": "Cl to 1 Sc (×2); Si to 2 Sc", "H*": "H to 2 Sc"}, "along_the_path": {"before": {"eV_against_the_top_on_the_structures_mesh": -0.05, "parting_Si2–H3_Å": 1.48, "bonded": "Cl to 1 Sc (×2)"}, "top": {"eV_against_the_top_on_the_structures_mesh": 0.0, "parting_Si2–H3_Å": 1.49, "bonded": "Cl to 1 Sc (×2)"}, "after": {"eV_against_the_top_on_the_structures_mesh": -1.93, "parting_Si2–H3_Å": 1.5, "bonded": "Cl to 1 Sc (×2); Si to 2 Sc"}}, "at_the_top": {"bonds_to_the_slab_Å": {"Cl1–Sc(s)": [2.69], "Cl5–Sc(s)": [2.69]}, "own_bonds_Å": {"Cl1–Si2": 2.15, "Si2–H3": 1.49, "Si2–H4": 1.49, "Si2–Cl5": 2.15}, "bader_charge_e": -0.39, "bader_charges_e": {"Cl1": -0.79, "Si2": 2.49, "H3": -0.66, "H4": -0.64, "Cl5": -0.79}, "work_function_eV": {"clean": 2.93, "with_it": 2.91}, "d_band_centre_of_the_bonded_atoms_when_clean_eV": 1.38, "largest_move_of_a_slab_atom_Å": 0.06, "wavenumbers_cm-1": "159i 34 36 44 69 133 134 299 369 396 629 788 821 2083 2164", "structure_Å": "Cl1 0.00 0.00 2.74; Si2 -0.56 -2.02 3.24; H3 0.49 -2.98 2.77; H4 -0.65 -1.94 4.72; Cl5 -2.52 -2.76 2.74; Sc(s) 0.00 -0.06 0.06; Sc(s) -2.47 -2.75 0.06"}}, "notes": ["SiHCl2* has no energy, as it relaxed to SiH* + 2 Cl*."], "doubts": ["Some of these results are doubtful; see the notes after them."], "notes_on_the_results": {"doubts": ["On PET-MAD the molecule broke as it landed in 65 of 112 tries, so it probably also has a faster way to split than this one."]}, "run_times": ["a search for a fragment's poses with the learned potential PET-MAD (69 atoms): 749 s on 16 vCPUs (Intel Xeon).", "a search for a step's saddles with the learned potential PET-MAD, 2 runs (69 atoms): 2,205 to 3,334 s each on 16 vCPUs (AMD EPYC, Intel Xeon).", "rev-vdW-DF2 search for a saddle and its ends in our DFT code, with the learned potential PET-MAD choosing the steps, 2 runs (69 atoms): 555 to 798 s each on 16 vCPUs (AMD EPYC).", "rev-vdW-DF2 relaxation of a slab in our DFT code (64 atoms): 66 s on 16 vCPUs (Intel Xeon).", "rev-vdW-DF2 single point on a slab in our DFT code, with a search for lower electronic states, 3 runs (64 to 69 atoms): 44 to 2,130 s each on 16 vCPUs (Intel Xeon).", "r²SCAN+rVV10 single point on a slab in our DFT code, with a search for lower electronic states, 2 runs (64 to 69 atoms): 176 to 309 s each on 16 vCPUs (AMD EPYC, Intel Xeon).", "optB88-vdW single point on a slab in our DFT code, with a search for lower electronic states, 2 runs (64 to 69 atoms): 57 to 75 s each on 16 vCPUs (Intel Xeon).", "RPBE single point on a slab in our DFT code, with a search for lower electronic states, 2 runs (64 to 69 atoms): 35 to 38 s each on 16 vCPUs (AMD EPYC).", "searches for saddles and their ends with a learned potential, and not DFT (69 atoms): 17 s on one shared H100.", "rev-vdW-DF2 force constants of an adsorbate by finite differences in our DFT code (69 atoms): 427 s on 16 vCPUs (AMD EPYC)."]}